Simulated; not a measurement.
{"formula": "Eu2GeB2O8", "space_group": "Pbcn", "property": "band gap", "method": {"name": "HSE06, without phonons or spin–orbit coupling", "program": "dft", "known_error": "We have no test on trivalent europium, whose empty 4f level may set the gap, and in our tests on three chalcogenides of divalent europium, whose gaps start from 4f levels, HSE06 was 1 to 1.5 eV narrower than the measured gap."}, "notes": ["HSE06 with spin–orbit coupling isn't set up here for magnets.", "Spin–orbit coupling, which is left out, splits a partly filled f shell, and may change this gap markedly.", "The remaining notes are on the crystal's structure and ground state.", "r²SCAN puts Eu's filled 4f levels too high, which narrows the gap of a compound of divalent Eu or closes it, and its volume can be 5% too small. It also binds trivalent Eu too weakly, by about 0.6 eV for each Eu atom beyond its usual error, in our test against measurement.", "r²SCAN can choose the wrong magnetic order, or give one to a crystal that really has none."], "caution": "The crystal's structure or ground state is in some doubt; see the notes after the results.", "values": {"band_gap_eV": 3.14, "gap_type": "direct", "valence_top_at": "Γ", "conduction_bottom_at": "Γ", "least_direct_gap_eV": 3.14, "band_gap_with_spin_orbit_eV": null}, "structure": {"cell": {"a": 13.538, "b": 4.449, "c": 9.417}, "sites": [["Eu", "8d", 0.1405, 0.036, 0.0273], ["Ge", "4c", 0, 0.5769, 0.25], ["B", "8d", 0.2007, 0.4681, 0.2954], ["O", "8d", 0.0049, 0.2036, 0.9012], ["O", "8d", 0.1064, 0.3457, 0.2339], ["O", "8d", 0.1938, 0.4624, 0.4481], ["O", "8d", 0.2172, 0.2221, 0.74]], "relaxed_in": "r²SCAN", "starting_structure": "a measured one from the Crystallography Open Database"}, "ground_state": {"method": "r²SCAN", "program": "dft", "energy_above_hull_meV_per_atom": 9, "band_gap_eV": 0.3, "magnetic_order": "ferromagnetic"}, "notes_on_the_results": {"notes": ["Both edges belong to the majority spin.", "The remaining notes are on the crystal's structure and ground state.", "Its Eu has a moment of about 6 μB, which marks it as trivalent, or nearly so. The real trivalent ion has no moment in its ground state, since its orbital moment, which is left out here, cancels its spin. r²SCAN also puts its one empty majority-spin 4f level at or just above the Fermi level, which closes any real gap or makes it far too narrow."]}, "run_times": {"this_property": ["HSE06 single point with band energies (52 atoms, 20 k-points, bands at 8 k-points, spin-polarised): 1.9 min on 32 vCPUs (AMD EPYC)."]}}